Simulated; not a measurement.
{"formula": "Tm2Cr2C3", "space_group": "C2/m", "property": "altermagnetism and spin splitting", "method": {"name": "r²SCAN", "program": "our DFT code", "known_error": "Its classing of a given order agreed with a second analysis for all 137 antiferromagnets in our tests, so it is as sure as the calculated order and structure."}, "notes": ["In the calculated order, spins are opposed in all of the Cr–Cr pairs at 2.62 Å and in none at 3.34 Å. The real crystal's pattern can be another.", "The class leaves out the moments of the 4f electrons that are held in the core, and so holds only while those have no order of their own.", "The remaining notes are on the crystal's structure and ground state.", "Tm is calculated as trivalent, with its 4f electrons held in the core, so their moment and levels are left out. Its PAW file is pslibrary's, regenerated with an added f projector that was set by agreement with VASP.", "r²SCAN can give a metal moments that are too large, or that the real one lacks, and can choose the wrong order."], "values": {"is_altermagnet_without_4f_moments": false, "largest_spin_moment_within_a_sphere_without_4f_moments_μB": 0.74}, "structure": {"cell": {"a": 10.384, "b": 3.335, "c": 5.453, "beta": 106.21}, "sites": [["Tm", "4i", 0.3923, 0, 0.6839], ["Cr", "4i", 0.1551, 0, 0.8857], ["C", "2a", 0, 0, 0], ["C", "4i", 0.2834, 0, 0.2338]], "relaxed_in": "r²SCAN", "starting_structure": "a calculated one from the Materials Project"}, "ground_state": {"method": "r²SCAN", "program": "our DFT code", "energy_above_hull_meV_per_atom": 0, "magnetic_order_without_4f_moments": "antiferromagnetic"}, "notes_on_the_results": {"notes": ["It isn't an altermagnet, since a translation takes one spin's atoms to the other's, which makes the two spins' bands the same at every k-point. None of the orders that were searched is one."]}}